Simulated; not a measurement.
{"formula": "Bi2Se3", "space_group": "R-3m", "property": "relaxed structure and ground state", "method": {"name": "vdW-DF2", "program": "VASP 6.6.1", "in_general": "The crystal is relaxed with density functional theory in VASP, a plane-wave PAW code, using vdW-DF2, a nonlocal van der Waals functional, with spin. DFT starts from a learned potential's guess (PET-MAD or PET-OMat) where that lies near the starting structure, and from the starting structure too where the guess goes far. A few collinear magnetic orders are tried wherever a moment survives, and the relaxation keeps the starting symmetry unless such an order lowers it. All this is at 0 K, for perfectly ordered crystals, without zero-point energy, spin–orbit coupling or a Hubbard U. VASP gives the energies, forces and stresses, and our own optimiser moves the atoms and the cell, with the stress corrected for the finite cutoff.", "caveats": ["Spin–orbit coupling, which is left out, may narrow or close this gap. In our tests on 266 insulators with bismuth, pooled over methods from PBE and r²SCAN to hybrids and G₀W₀, it took 0.45 eV off the gap in the median, and up to 1.7."]}, "structure": {"cell": {"a": 4.339, "c": 30.409}, "sites": [["Bi", "6c", 0, 0, 0.3997], ["Se", "3a", 0, 0, 0], ["Se", "6c", 0, 0, 0.215]], "relaxed_in": "vdW-DF2", "starting_structure": "a measured one from the Crystallography Open Database", "before_relaxation": {"space_group": "R-3m", "cell": {"a": 4.143, "c": 28.636}, "sites": [["Bi", "6c", 0, 0, 0.4008], ["Se", "3a", 0, 0, 0], ["Se", "6c", 0, 0, 0.2117]]}}, "values": {"volume_Å3_per_atom": 33.06, "density_g_per_cm3": 6.58, "formation_energy_eV_per_atom": -0.369, "band_gap_eV": 0.33, "least_direct_gap_eV": 0.33, "magnetic_order": "none"}, "measured": ["Measured at an unlisted temperature: a = 4.143 Å and c = 28.636 Å (Nakajima, Journal of Physics and Chemistry of Solids, 1963; COD 9011965). The relaxed volume is 16.5% larger. In the measured cell, the relaxed fractional coordinates put every atom within 0.10 Å of its measured place."], "notes_on_the_results": {"notes": ["Relaxed Bi₂Se₃: space group R-3m, 5 atoms in the primitive cell, 33.06 Å³ per atom, 6.58 g/cm³", "Neighbours: Bi has 6 Se (3 at 2.96 and 3 at 3.22 Å) [BiSe₆ octahedron, angles 85 to 94°]. Se1 has 6 Bi at 3.22 Å. Se2 has 3 Bi at 2.96 Å.", "The strongest bonds, judged by their lengths, form layers, and the shortest contact between those is Se–Se at 3.86 Å.", "Formation energy: −0.369 eV per atom, from rhombohedral Bi (space group R-3m) and trigonal Se (space group P3_121).", "Magnetism: no moments survive from a start with parallel spins.", "Band gap (vdW-DF2): 0.33 eV, direct, at Γ. Spin–orbit coupling, which is left out, may narrow or close this gap. In our tests on 266 insulators with bismuth, pooled over methods from PBE and r²SCAN to hybrids and G₀W₀, it took 0.45 eV off the gap in the median, and up to 1.7."]}, "run_times": {"this_calculation": ["VASP, vdW-DF2 single point (5 atoms, 49 k-points, spin-polarised, light settings): 25 s on 16 vCPUs (AMD EPYC).", "The learned potential PET-OMat, finite-difference Hessian to precondition DFT's relaxation, 2 runs (5 atoms): 8 s each on 4 vCPUs (Intel Xeon).", "VASP, vdW-DF2 relaxation, 2 runs (5 atoms): 84 s (121 k-points, 3 steps) and 2.0 min (100 k-points, 4 steps) on 16 vCPUs (Intel Xeon).", "VASP, vdW-DF2 single point with band energies (5 atoms, 121 k-points, bands at 91 k-points): 60 s on 16 vCPUs (AMD EPYC).", "Together these used 78 vCPU-minutes."]}}